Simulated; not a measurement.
{"formula": "Ca2PdZn2", "space_group": "C2/c", "property": "Bader charges", "method": {"name": "r²SCAN, with Bader's analysis of the density", "program": "our DFT code", "known_error": "In our tests on over 100 crystals, our DFT code's and VASP's mean charges of an element differed by 0.01 e in the median, and by about 0.3 e at most, in perchlorates, where our DFT code's match a calculation with all the electrons."}, "notes": ["A Bader charge is not an oxidation state: in a salt it's usually smaller, and in an alloy it also counts how the atoms share the space.", "Our own script averages the atoms' charges, and gives any maximum of the density on a bond between two like atoms of a non-metal or metalloid to those atoms.", "Electrons between the atoms, as in an electride, count as an atom's unless the density has a maximum there."], "structure": {"cell": {"a": 9.861, "b": 5.776, "c": 7.936, "beta": 102.88}, "sites": [["Ca", "8f", 0.1521, 0.1156, 0.154], ["Pd", "4e", 0, 0.6422, 0.25], ["Zn", "8f", 0.123, 0.3795, 0.498]], "relaxed_in": "r²SCAN", "starting_structure": "a calculated one from the Alexandria database"}, "values": {"mean_charges_e": {"Ca": 1.34, "Pd": -1.49, "Zn": -0.59}, "mean_basin_volumes_Å3": {"Ca": 15.3, "Pd": 31.8, "Zn": 23.8}}, "ground_state": {"method": "r²SCAN", "program": "our DFT code", "energy_above_hull_meV_per_atom": 44, "magnetic_order": "none"}, "notes_on_the_results": {"notes": ["The remaining notes are on the crystal's structure and ground state.", "Another structure of this formula, one from Alexandria in space group Immm, lies 21 meV per atom below the crystal."]}, "run_times": {"this_property": ["Our DFT code, r²SCAN single point with Bader charges (10 atoms, 405 k-points): 13 s on 16 vCPUs (AMD EPYC)."]}}